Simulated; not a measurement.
{"formula": "RbCe2Br7", "space_group": "Cmmm", "property": "relaxed structure and formation energy", "method": {"name": "r²SCAN+U (U = 1 eV on Ce)", "program": "dft", "known_error": "On oxides and halides of Ce and uranium in our tests, it missed measured formation enthalpies by 0.04 eV per atom on average."}, "notes": ["A learned potential took the relaxation's first steps, and DFT finished it. No distortion of lower symmetry was looked for, except any that an order of spins or orbitals brings, so the crystal may be unstable against one.", "The hull is built from a list of measured and predicted phases of these elements, in the same method. Most of those were relaxed by a learned potential and then loosely by DFT, which in a few left the potential's cell as it was.", "The energies of the metals with a U, and of O₂, F₂ and Cl₂, each have a shift that is fitted to measured formation enthalpies.", "A label such as Br1 counts that element's sites, in the structure's order.", "The formation energy is relative to bcc Rb, Ce's fitted energy and solid Br₂.", "Our list of phases has no other structure of this formula, so none was compared.", "The electrons with a U may settle in several states, and this is the lowest that a search found in this cell. The moment on Ce is the spin alone, without the orbital moment, which opposes the spin and is usually larger.", "Its gap is called direct or indirect in the zone of the magnetic cell, which is twice as large as the crystal's primitive cell and folds its bands.", "In our tests on UO₂, CeO₂ and CeF₃, the gap in r²SCAN+U was about 1 to 3 eV too narrow (against the measured gaps in Chen and Kaltsoyannis, J. Phys. Chem. C 126, 11426, 2022; Lukens et al., Chemical Science, 2023; and Itoh et al., Journal of Luminescence, 2009).", "r²SCAN+U can choose the wrong magnetic order, or give one to a crystal that really has none."], "caution": "Some of these results are doubtful; see the notes after them.", "values": {"formation_energy_eV_per_atom": -2.168, "energy_above_hull_meV_per_atom": 50, "band_gap_eV": 2.05, "gap_is_direct": true, "least_direct_gap_eV": 2.05, "density_g_per_cm3": 3.85, "volume_Å3_per_atom": 39.91, "magnetic_order": "antiferromagnetic", "kind_of_order_is_decided_in_this_method": false, "net_moment_μB_per_formula_unit": 0.0, "dimensions_of_bonding": 3, "is_polar": false, "nearest_neighbours_Å": {"Ce–Br": 2.91, "Rb–Br": 3.94}, "neighbours": {"Rb": "10 Br (8 at 3.94 and 2 at 4.19 Å)", "Ce": "7 Br at 2.91 to 3.05 Å [CeBr₇ pentagonal bipyramid]", "Br1": "2 Ce at 2.95 Å (180° apart)", "Br2": "2 Ce at 2.91 Å (170° apart) and 1 Rb at 4.19 Å", "Br3": "2 Ce at 3.00 and 3.05 Å (108° apart) and 2 Rb at 3.94 Å"}, "lowest_mixture_of_other_formulas": [{"formula": "CeBr3", "space_group": "P6_3/m", "share_of_atoms": 0.6, "formation_energy_eV_per_atom": -2.246, "structure_is_from": "the Materials Project"}, {"formula": "Rb2CeBr5", "space_group": "Pnma", "share_of_atoms": 0.4, "formation_energy_eV_per_atom": -2.176, "structure_is_from": "the Materials Project"}], "energy_above_that_mixture_meV_per_atom": 50}, "structure": {"cell": {"a": 9.309, "b": 14.766, "c": 5.807}, "sites": [["Rb", "2a", 0, 0, 0], ["Ce", "4j", 0, 0.3004, 0.5], ["Br", "2c", 0.5, 0, 0.5], ["Br", "4i", 0, 0.284, 0], ["Br", "8q", 0.1884, 0.136, 0.5]], "relaxed_in": "r²SCAN+U (U = 1 eV on Ce)", "before_relaxation": {"source": "a calculated one from the Alexandria database", "space_group": "Cmmm", "cell": {"a": 9.316, "b": 14.851, "c": 5.822}, "sites": [["Rb", "2a", 0, 0, 0], ["Ce", "4j", 0, 0.3015, 0.5], ["Br", "2c", 0.5, 0, 0.5], ["Br", "4i", 0, 0.2886, 0], ["Br", "8q", 0.1879, 0.1369, 0.5]]}}, "notes_on_the_results": {"notes": ["The lowest orders that were compared lie within 1 meV per magnetic atom of each other, so in this method the crystal would order only below about 10 K, if at all, unless other pairs of spins couple more strongly.", "Through its 7 Br, Ce shares edges with 2 Ce, and corners with 3 Ce. That count leaves out Rb.", "The magnetic order is undecided, since the lowest states are too close to rank with confidence.", "The gap depends on the order: in r²SCAN+U and on the same k-points, another state, with a net moment of 2.0 μB per formula unit, has a gap that is 0.14 eV narrower.", "Occupations of the f shells' natural orbitals, out of 1 for each spin, with U = 1 eV on Ce: Ce, majority 1.00, 0.03 × 2, 0.02 × 2, 0.01, 0.00 and minority 0.02 × 3, 0.01 × 2, 0.00 × 2."]}, "run_times": {"relaxation_and_ground_state": ["The learned potential PET-MAD, first guess at the structure, which DFT may not use (10 atoms): 10 s on 4 vCPUs (AMD EPYC).", "r²SCAN+U single point, 16 runs: from 29 s (10 atoms, 24 k-points, light settings) to 71 s (20 atoms, 12 k-points, spin-polarised, light settings) on 4 vCPUs (Intel Xeon), summing to 14 min.", "r²SCAN+U single point, 4 runs (20 atoms, spin-polarised, light settings): from 30 s (18 k-points) to 44 s (24 k-points) on 16 vCPUs (Intel Xeon), summing to 2.5 min.", "r²SCAN+U search for the lowest filling of the orbitals, 2 runs (spin-polarised, light settings): 34 s (20 atoms, 4 k-points) and 75 s (10 atoms, 9 k-points) on 4 vCPUs (Intel Xeon).", "r²SCAN+U relaxation (10 atoms, 24 k-points, spin-polarised, 7 steps): 3.0 min on 4 vCPUs (Intel Xeon).", "r²SCAN+U relaxation, 2 runs (spin-polarised, 2 steps): 1.8 min (10 atoms, 96 k-points) and 2.6 min (20 atoms, 48 k-points) on 16 vCPUs (Intel Xeon).", "r²SCAN+U single point with band energies, 2 runs (20 atoms, 48 k-points, spin-polarised): 73 s (bands at 51 k-points) and 1.7 min (bands at 40 k-points) on 16 vCPUs (Intel Xeon).", "Together these used 3.9 vCPU-hours."]}}